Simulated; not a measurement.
{"material": "amorphous Al₇₄La₁₉Si₇ oxide", "family": "amorphous high-κ oxides", "design": {"base": "Al", "second": "La", "second_percent": 19, "third": "Si", "third_percent": 7, "fourth": null, "fourth_percent": 0, "nitrogen": 0}, "nominal_atomic_percent": {"Al": 29.19, "La": 7.5, "O": 60.55, "Si": 2.76}, "method": "One cell of this glass, which learned potentials quenched from the melt and DFT then relaxed. One cell's values scatter about the glass's. Springs kept the hot anions from pairing. So fast a quench leaves more disorder than a real glass has, and the composition may really crystallise or unmix. VASP then calculated the cells in r²SCAN+rVV10 at one k-point, without spin. A cell counts as relaxed if no force is over 0.15 eV/Å. A learned potential proposes how the ions follow a strain or a field, and directions in which it slides are pinned. That can leave one cell's modulus a fifth too high. The moduli are Voigt's averages, an upper bound. Neighbours are counted within 1.32 times the cation's usual distance to its three nearest anions, and their means are over the cations. The mean bond length averages each kind of bond's median. The formation energy is from the elements' crystals and molecules, whose runs had their own cutoff and k-meshes, with no correction. The electrons' responses are plain r²SCAN's. The spectrum is of independent electrons on a finer mesh, with the empty bands raised by HSE06's shift. Tauc's line is fitted where α is 30,000 to 200,000 per cm, and no gap is given where it ends well below the cells' lowest transitions. The index is at 633 nm, from ε∞ in a finite field, with that spectrum's dispersion.", "check_against_measurements": {"summary": "Against measurements on dense films and bulk glasses of oxides and oxynitrides, this method's mean error, and its root-mean-square error in a change, were: density 1% low and 5% (45 cases); Young's modulus 18% low and 21% (29 cases); index 1% high and 3% (34 cases); dielectric constant κ 3% low and 37% (76 cases); Tauc gap 13% low and 23% (31 cases, and 1 with no value). Over amorphous materials of all sorts, they were 1% high and 2% for 50 bond lengths, and 1% high and 13% for 53 coordination numbers. No formation energy or thermal conductivity was compared.", "properties": {"density": {"bar": "met", "least_change_taken_as_resolved": "12%"}, "Young's modulus": {"bar": "missed, with an error in a change of 21% (23% among films), against a bar of 11% and 64% for predicting no change", "least_change_taken_as_resolved": "26%"}, "refractive index": {"bar": "missed, with an error in a change of 4.1% among films, against a bar of 3.5% and 19% for predicting no change", "least_change_taken_as_resolved": "7%"}, "dielectric constant κ": {"bar": "missed, with an error in a change of 37% (45% among films), against a bar of 15% and 90% for predicting no change", "least_change_taken_as_resolved": "57%"}, "Tauc gap": {"bar": "missed, with an error in a change of 23%, against a bar of 9% and 39% for predicting no change", "least_change_taken_as_resolved": "26%"}, "mean bond length": {"bar": "missed, with an error in a change of 2.7% among films, against a bar of 2% and 22% for predicting no change", "least_change_taken_as_resolved": "4%"}, "mean coordination number": {"bar": "missed, with an error in a change of 13% (15% among films), against a bar of 10% and 69% for predicting no change", "least_change_taken_as_resolved": "17%"}}}, "atoms_in_the_cell": {"Al": 29, "La": 7, "O": 60, "Si": 3}, "density_g_per_cm3": 3.871, "youngs_modulus_gpa": 123.598, "mean_coordination": 4.949, "mean_bond_length_angstrom": 1.973, "formation_energy_ev_per_atom": -3.333, "static_dielectric_constant": 11.22, "refractive_index": 1.74, "tauc_gap_ev": 6.274, "bulk_modulus_gpa": 103.022, "shear_modulus_gpa": 47.536, "electronic_dielectric_constant": 2.982, "hse06_gap_between_levels_at_gamma_ev": 5.515, "failures": [], "structure_from_the_learned_potential": {"cubic_cell_side_angstrom": 10.637, "positions_angstrom": {"Al": [[6.203, 8.264, 2.952], [9.125, 7.993, 4.194], [3.527, 7.23, 1.529], [3.746, 0.819, 1.335], [9.588, 1.087, 8.738], [0.938, 6.794, 4.998], [2.766, 8.431, 6.84], [8.982, 4.368, 9.143], [2.254, 0.331, 8.441], [6.958, 10.595, 1.902], [4.019, 6.986, 4.47], [3.668, 3.925, 1.042], [5.822, 4.067, 8.458], [1.002, 5.314, 0.452], [6.309, 2.206, 3.912], [2.013, 9.737, 0.587], [3.568, 6.374, 9.256], [7.192, 10.017, 4.738], [1.068, 2.155, 0.144], [6.216, 2.106, 0.333], [8.964, 6.407, 6.692], [6.264, 4.704, 5.489], [2.02, 5.025, 3.083], [8.318, 7.584, 1.039], [0.42, 8.115, 2.093], [4.497, 9.03, 9.737], [8.517, 9.782, 6.927], [6.737, 4.942, 0.293], [7.543, 9.734, 9.797]], "La": [[0.09, 7.698, 9.05], [0.607, 10.56, 5.075], [9.09, 3.856, 2.188], [8.566, 2.711, 6.199], [1.948, 3.757, 8.17], [5.292, 1.09, 7.428], [5.97, 7.593, 7.052]], "O": [[2.167, 0.886, 0.584], [1.975, 10.031, 6.852], [2.093, 3.598, 0.111], [3.275, 0.845, 3.025], [1.433, 7.308, 6.592], [7.777, 5.943, 1.232], [1.882, 5.905, 9.488], [7.29, 7.945, 4.291], [4.699, 2.339, 4.654], [5.811, 2.485, 9.221], [9.321, 7.82, 2.463], [9.724, 5.506, 7.972], [9.874, 0.442, 6.964], [6.147, 8.81, 9.144], [7.226, 1.168, 5.017], [2.18, 8.328, 1.71], [5.043, 4.829, 0.458], [7.411, 5.747, 6.335], [2.416, 6.565, 3.932], [10.093, 2.657, 4.249], [0.525, 4.836, 2.191], [6.716, 9.683, 6.391], [7.466, 3.357, 0.602], [1.231, 4.735, 4.742], [0.344, 9.866, 1.505], [4.171, 7.405, 10.559], [1.986, 2.191, 4.802], [8.688, 8.359, 10.157], [3.12, 3.567, 2.879], [6.954, 8.685, 1.445], [7.982, 0.074, 8.363], [6.447, 1.667, 2.279], [1.586, 9.521, 9.517], [4.954, 5.778, 5.245], [8.673, 0.129, 2.312], [3.981, 9.843, 0.681], [2.8, 5.599, 1.502], [0.756, 1.575, 9.096], [6.165, 3.485, 6.808], [10.201, 4.359, 10.413], [7.21, 4.991, 9.187], [10.441, 1.89, 1.356], [7.111, 3.774, 4.231], [0.492, 8.338, 4.011], [8.818, 8.067, 7.307], [6.072, 9.99, 3.377], [6.679, 0.35, 0.181], [0.318, 3.158, 6.593], [8.977, 9.635, 5.042], [4.007, 8.314, 5.592], [0.249, 6.994, 0.633], [9.353, 0.269, 10.336], [8.901, 2.723, 8.501], [4.341, 5.046, 8.385], [3.737, 7.804, 8.187], [4.473, 2.307, 0.851], [4.715, 7.369, 2.865], [3.043, 1.884, 7.752], [9.77, 6.558, 5.125], [3.962, 10.392, 8.716]], "Si": [[9.826, 0.369, 1.236], [0.726, 3.242, 5.056], [3.325, 2.22, 3.834]]}}, "structure_relaxed_by_dft": {"cubic_cell_side_angstrom": 10.629, "positions_angstrom": {"Al": [[6.189, 8.25, 2.948], [9.119, 7.986, 4.191], [3.52, 7.228, 1.53], [3.735, 0.817, 1.324], [9.581, 1.088, 8.716], [0.937, 6.771, 4.997], [2.769, 8.424, 6.841], [8.984, 4.361, 9.144], [2.247, 0.336, 8.429], [6.931, 10.584, 1.896], [4.013, 6.979, 4.469], [3.666, 3.924, 1.042], [5.836, 4.062, 8.456], [1.01, 5.303, 0.458], [6.309, 2.198, 3.917], [2.003, 9.726, 0.578], [3.572, 6.37, 9.253], [7.181, 9.995, 4.728], [1.061, 2.161, 0.136], [6.207, 2.106, 0.344], [8.959, 6.405, 6.694], [6.258, 4.701, 5.485], [2.022, 5.025, 3.079], [8.303, 7.591, 1.036], [0.419, 8.104, 2.091], [4.492, 9.022, 9.728], [8.512, 9.782, 6.911], [6.739, 4.943, 0.311], [7.546, 9.748, 9.778]], "La": [[0.088, 7.681, 9.048], [0.617, 10.538, 5.065], [9.087, 3.848, 2.192], [8.56, 2.72, 6.195], [1.968, 3.76, 8.156], [5.308, 1.072, 7.442], [5.964, 7.588, 7.056]], "O": [[2.155, 0.883, 0.575], [1.976, 10.024, 6.839], [2.094, 3.596, 0.119], [3.269, 0.848, 3.015], [1.439, 7.293, 6.592], [7.781, 5.943, 1.244], [1.887, 5.895, 9.479], [7.28, 7.945, 4.289], [4.7, 2.335, 4.658], [5.816, 2.485, 9.222], [9.308, 7.831, 2.457], [9.716, 5.502, 7.973], [9.88, 0.434, 6.959], [6.144, 8.821, 9.127], [7.225, 1.157, 5.02], [2.179, 8.332, 1.715], [5.047, 4.828, 0.482], [7.406, 5.74, 6.34], [2.414, 6.565, 3.927], [10.075, 2.671, 4.25], [0.524, 4.827, 2.197], [6.708, 9.669, 6.386], [7.461, 3.352, 0.609], [1.227, 4.743, 4.741], [0.333, 9.848, 1.483], [4.174, 7.4, 10.554], [1.982, 2.196, 4.793], [8.677, 8.364, 10.147], [3.131, 3.576, 2.879], [6.933, 8.678, 1.441], [7.96, 0.098, 8.334], [6.428, 1.664, 2.28], [1.579, 9.505, 9.497], [4.941, 5.765, 5.246], [8.649, 0.126, 2.293], [3.97, 9.837, 0.667], [2.783, 5.601, 1.492], [0.754, 1.566, 9.083], [6.172, 3.482, 6.805], [10.205, 4.338, 10.41], [7.217, 4.981, 9.197], [10.428, 1.878, 1.348], [7.11, 3.77, 4.226], [0.488, 8.32, 4.009], [8.822, 8.068, 7.3], [6.054, 9.977, 3.374], [6.667, 0.352, 0.176], [0.319, 3.166, 6.598], [8.968, 9.621, 5.038], [4.013, 8.307, 5.595], [0.256, 6.982, 0.637], [9.331, 0.266, 10.305], [8.893, 2.725, 8.488], [4.368, 5.06, 8.384], [3.733, 7.8, 8.191], [4.46, 2.305, 0.838], [4.704, 7.359, 2.863], [3.043, 1.879, 7.746], [9.756, 6.546, 5.122], [3.95, 10.373, 8.696]], "Si": [[9.806, 0.359, 1.219], [0.725, 3.247, 5.058], [3.328, 2.222, 3.83]]}}, "run_times": ["melt and quench on the learned potential PET-MAD-S 1.6 (with VASP's single points, to correct its pressure), 6 runs (99 to 104 atoms): 3,023 to 7,752 s each on 4 vCPUs (AMD EPYC).", "r²SCAN+rVV10 relaxation in VASP, 6 runs (99 to 104 atoms): 223 to 892 s each on 16 vCPUs (AMD EPYC).", "r²SCAN response to a field in VASP, 4 runs (99 to 104 atoms): 893 to 1,192 s each on 16 vCPUs (AMD EPYC, Intel Xeon).", "r²SCAN+rVV10 force constants in VASP, 4 runs (99 to 104 atoms): 502 to 995 s each on 16 vCPUs (AMD EPYC).", "r²SCAN+rVV10 elastic constants in VASP, 6 runs (99 to 104 atoms): 426 to 1,686 s each on 16 vCPUs (AMD EPYC, Intel Xeon).", "HSE06 levels in VASP, 4 runs (99 to 104 atoms): 95 to 282 s each on 16 vCPUs (AMD EPYC, Intel Xeon).", "r²SCAN optical spectrum in VASP, 4 runs (99 to 104 atoms): 353 to 1,542 s each on 16 vCPUs (AMD EPYC, Intel Xeon)."]}